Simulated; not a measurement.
{"formula": "Cu6InO8", "space_group": "Fm-3m", "property": "orbital make-up of the electronic states", "method": {"name": "r²SCAN, with Löwdin's projections of the states", "program": "our DFT code", "known_error": "In our tests on 61 crystals, our DFT code and VASP agreed within 0.05 eV on a centre and 1 point on a share nine times in ten, but another choice of orbitals often changes a share by 10 to 60% of itself, and typically moves a centre by 0.1 eV, or by 0.3 for an early metal's d and 0.7 for a metal's p."}, "notes": ["Our DFT code projects the states on free atoms' orbitals, made orthogonal by Löwdin's method, and our own script averages over energy, so counts and shares are approximate.", "A shell's centre is the mean energy of the middle 80% of its filled states, over all its element's atoms, and its marks are the means around their 10% and 90% points. Its count includes its share of the bonds, so a formally empty shell has one too.", "What a shell has below the lowest energy that is counted, as in the 2s bands of N, O and F, is left out, so its count can be short.", "Energies are from the Fermi level, and states are counted down to −12 eV, or −17 for In 5s. A shell may have gaps between its marks, so its centre is a mean and needn't be a level. Weight in a distant band can pull a mark far out, and the centre too.", "Densities of states are of both spins, and are converged to about 5%, except beside narrow peaks and in dips. Those at the Fermi level are averaged over about 0.1 eV, so beside a steep edge they take in its tail.", "The rest of the states lies in shells that aren't named, such as most elements' outer s, or in no orbital, as between the atoms. Most metals' empty p shells aren't projected on, so their neighbours' counts and shares take in part of that weight.", "These states are calculated without spin–orbit coupling, which would split In 5p.", "The remaining notes are on the crystal's structure and ground state.", "Without a U, r²SCAN can turn an insulating oxide or halide with moments into a metal.", "r²SCAN can give a metal moments that are too large, or that the real one lacks, and can choose the wrong order."], "caution": "The crystal's structure or ground state is in some doubt; see the notes after the results.", "values": {"filled_shells": {"Cu 3d": {"electrons_per_atom": 9.2, "centre_eV": -3.04, "lower_mark_eV": -5.7, "upper_mark_eV": -1.7}, "In 5s": {"electrons_per_atom": 0.6, "centre_eV": -5.61, "lower_mark_eV": -7.5, "upper_mark_eV": -2.5}, "In 5p": {"electrons_per_atom": 0.7, "centre_eV": -4.51, "lower_mark_eV": -6.6, "upper_mark_eV": -1.3}, "O 2p": {"electrons_per_atom": 5.0, "centre_eV": -4.26, "lower_mark_eV": -6.6, "upper_mark_eV": -1.3}}, "states_at_the_fermi_level_per_eV_per_atom": 0.15, "mean_states_per_eV_per_atom_in_ranges_from_the_fermi_level": {"−1.5 to 0 eV": 0.33, "−0.3 to 0 eV": 0.39, "0 to 0.3 eV": 0.081, "0 to 1.5 eV": 0.24}, "shares_at_the_fermi_level_percent": {"O 2p": 51, "Cu 3d": 43, "In 5p": 1, "the rest": 6}, "states_at_the_fermi_level_per_eV_per_atom_of_its_element": {"Cu 3d": 0.16, "In 5s": 0.0, "In 5p": 0.014, "O 2p": 0.14}}, "structure": {"cell": {"a": 9.143}, "sites": [["Cu", "24d", 0, 0.25, 0.25], ["In", "4a", 0, 0, 0], ["O", "32f", 0.1425, 0.1425, 0.1425]], "relaxed_in": "r²SCAN", "starting_structure": "a calculated one from the Materials Project"}, "ground_state": {"method": "r²SCAN", "program": "our DFT code", "energy_above_hull_meV_per_atom": 15, "magnetic_order": "ferrimagnetic"}, "notes_on_the_results": {"notes": ["Within 1.5 eV of the Fermi level the density of states, per eV and atom and averaged over about 0.1 eV, is highest (1.26) at the lower end of that range. Within 1.5 eV of the Fermi level it is lowest (0.016) at −1.15 eV.", "The remaining notes are on the crystal's structure and ground state.", "In its magnetic order, a distortion strains the crystal by up to 0.2% and shifts atoms by up to 0.03 Å, which is averaged out in the structure that is given."]}, "run_times": {"this_property": ["Our DFT code, r²SCAN single point with density of states (15 atoms, 448 k-points, 2,925-point k-mesh for the density of states, spin-polarised): 3.0 min on 16 vCPUs (AMD EPYC)."]}}